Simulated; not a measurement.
{"formula": "Nb3Sb2S6", "space_group": "P6_3/mcm", "property": "relaxed structure and formation energy", "method": {"name": "r²SCAN", "program": "dft", "known_error": "On compounds other than oxides and halides in our tests, it missed measured formation enthalpies by 0.06 eV per atom and volumes by 1.6% on average. Its competing phases and elements may have used any of our builds. Put on one zero, their energies agreed within 0.13 meV per atom in nine of ten, but about one magnetic run in fifty ended in another state."}, "notes": ["A learned potential took the relaxation's first steps, and DFT finished it. No distortion of lower symmetry was looked for, except any that an order of spins or orbitals brings, so the crystal may be unstable against one.", "The values with spin–orbit coupling rest on a further run, with no atom moved. All the others leave it out.", "The hull is built from a list of measured and predicted phases of these elements, in the same method. Most of those were relaxed by a learned potential and then loosely by DFT, which in a few left the potential's cell as it was.", "In our tests the cohesive energies of 22 transition metals missed by 0.4 eV per atom on average, and a compound carries its elements' errors in proportion.", "The states at the Fermi level are averaged over about 0.1 eV.", "A label such as S1 counts that element's sites, in the structure's order.", "The formation energy is relative to bcc Nb, rhombohedral Sb and orthorhombic S₈.", "Our list of phases has no other structure of this formula, so none was compared."], "caution": "Some of these results are doubtful; see the notes after them.", "values": {"formation_energy_eV_per_atom": -0.994, "energy_above_hull_meV_per_atom": 20, "cohesive_energy_eV_per_atom": 4.82, "band_gap_eV": 0.0, "states_at_fermi_level_per_eV_per_atom": 0.38, "unenhanced_sommerfeld_coefficient_mJ_per_K2_per_mol_of_atoms": 0.91, "density_g_per_cm3": 4.85, "volume_Å3_per_atom": 22.22, "magnetic_order": "none", "list_of_orders": [{"order": "parallel spins", "energy_meV_per_magnetic_atom": -0.8}, {"order": "no moments", "energy_meV_per_magnetic_atom": 0}], "formation_energy_with_spin_orbit_eV_per_atom": -0.995, "band_gap_with_spin_orbit_eV": 0.0, "states_at_fermi_level_with_spin_orbit_per_eV_per_atom": 0.39, "dimensions_of_bonding": 3, "is_polar": false, "nearest_neighbours_Å": {"Nb–S": 2.46, "Sb–S": 2.73}, "neighbours": {"Nb": "6 S (2 at 2.46 and 4 at 2.48 Å) and 6 Nb (2 at 3.25 and 4 at 3.35 Å) [NbS₆ trigonal prism]", "Sb": "2 S at 2.73 Å (180° apart)", "S1": "3 Nb at 2.46 Å", "S2": "3 Nb at 2.48 Å and 1 Sb at 2.73 Å"}, "shortest_distances_of_other_pairs_Å": {"Sb–Sb": 3.32}, "lowest_mixture_of_other_formulas": [{"formula": "Nb4SbS8", "space_group": "P6_3/mmc", "share_of_atoms": 0.886, "formation_energy_eV_per_atom": -1.144, "structure_is_by_analogy": true}, {"formula": "Sb", "share_of_atoms": 0.114}], "energy_above_that_mixture_meV_per_atom": 20}, "structure": {"cell": {"a": 5.748, "c": 17.086}, "sites": [["Nb", "6g", 0.3263, 0, 0.25], ["Sb", "4d", "1/3", "2/3", 0], ["S", "4e", 0, 0, 0.1566], ["S", "8h", "1/3", "2/3", 0.1598]], "relaxed_in": "r²SCAN", "before_relaxation": {"source": "a guess, made by putting other elements into another crystal's structure, and relaxing or resizing it with learned potentials", "space_group": "P6_3/mcm", "cell": {"a": 5.744, "c": 17.155}, "sites": [["Nb", "6g", 0.3249, 0, 0.25], ["Sb", "4d", "1/3", "2/3", 0], ["S", "4e", 0, 0, 0.1565], ["S", "8h", "1/3", "2/3", 0.1606]]}}, "notes_on_the_results": {"notes": ["Through its 6 S, Nb shares edges with 6 Nb. That count leaves out Sb.", "The relaxed crystal is itself among the listed phases, one built by analogy with a form of Bi₂Nb₃S₆.", "This is the lowest state found from nine collinear starts. The list's distances and energies, per Nb, are from rougher runs with fewer k-points, on the structure relaxed from parallel spins. With the two compared states relaxed and with the full k-points, the lowest of them loses its moments."]}, "run_times": {"relaxation_and_ground_state": ["The learned potential PET-MAD, first guess at the structure, which DFT may not use (22 atoms): 10 s on 4 vCPUs (AMD EPYC).", "r²SCAN single point, 6 runs (22 atoms): from 29 s (72 k-points, light settings) to 59 s (72 k-points, spin-polarised, light settings) on 4 vCPUs (Intel Xeon), summing to 4.2 min.", "r²SCAN single point, 9 runs: from 10 s (22 atoms, 243 k-points, spin-polarised) to 43 s (44 atoms, 36 k-points, spin-polarised, light settings) on 16 vCPUs, summing to 3.0 min.", "r²SCAN relaxation (22 atoms, 147 k-points, 5 steps): 14 s on 16 vCPUs (Intel Xeon).", "r²SCAN single point with band energies (22 atoms, 147 k-points, bands at 57 k-points): 33 s on 16 vCPUs (Intel Xeon).", "r²SCAN single point with density of states (22 atoms, 50 k-points, 400-point k-mesh for the density of states): 7 s on 16 vCPUs (AMD EPYC).", "r²SCAN+SOC single point with density of states (22 atoms, 50 k-points, 400-point k-mesh for the density of states): 19 s on 16 vCPUs (AMD EPYC).", "Together these used 84 vCPU-minutes."]}}